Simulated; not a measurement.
{"formula": "WAlSi", "space_group": "Fdd2", "property": "relaxed structure and formation energy", "method": {"name": "r²SCAN", "program": "our DFT code", "known_error": "On alloys and other crystals with few anions or none in our tests, it missed measured formation enthalpies by 0.05 eV per atom and volumes by 1.5% on average. Its competing phases and elements may have used any of our builds. Put on one zero, their energies agreed within 0.13 meV per atom in nine of ten, but about one magnetic run in fifty ended in another state."}, "notes": ["A learned potential took the relaxation's first steps, and DFT finished it. No distortion of lower symmetry was looked for, except any that an order of spins or orbitals brings, so the crystal may be unstable against one.", "The values with spin–orbit coupling rest on a further run, with no atom moved. All the others leave it out. In our tests on six compounds, our DFT code and VASP differed by 0.01 eV per atom on average in the coupling's effect on the formation energy.", "The hull is built from a list of measured and predicted phases of these elements, in the same method. Most of those were relaxed by a learned potential and then loosely by DFT, which in a few left the potential's cell as it was.", "In our tests the cohesive energies of 22 transition metals missed by 0.4 eV per atom on average, and a compound carries its elements' errors in proportion.", "The states at the Fermi level are averaged over about 0.1 eV.", "The formation energy is relative to bcc W, fcc Al and diamond Si."], "values": {"formation_energy_eV_per_atom": -0.23, "energy_above_hull_meV_per_atom": 21, "cohesive_energy_eV_per_atom": 5.64, "band_gap_eV": 0.0, "states_at_fermi_level_per_eV_per_atom": 0.42, "unenhanced_sommerfeld_coefficient_mJ_per_K2_per_mol_of_atoms": 0.99, "density_g_per_cm3": 9.33, "volume_Å3_per_atom": 14.17, "magnetic_order": "none", "formation_energy_with_spin_orbit_eV_per_atom": -0.213, "band_gap_with_spin_orbit_eV": 0.0, "states_at_fermi_level_with_spin_orbit_per_eV_per_atom": 0.42, "dimensions_of_bonding": 3, "is_polar": true, "nearest_neighbours_Å": {"Al–Si": 2.55, "W–Si": 2.59}, "neighbours": {"W": "5 Si (2 at 2.59, 2 at 2.72 and 1 at 2.78 Å), 5 Al (2 at 2.59, 2 at 2.71 and 1 at 2.80 Å) and 4 W at 3.22 Å", "Al": "5 Si (2 at 2.55, 1 at 2.65 and 2 at 2.78 Å) and 5 W (2 at 2.59, 2 at 2.71 and 1 at 2.80 Å)", "Si": "5 Al (2 at 2.55, 1 at 2.65 and 2 at 2.78 Å) and 5 W (2 at 2.59, 2 at 2.72 and 1 at 2.78 Å)"}, "shortest_distances_of_other_pairs_Å": {"Al–Al": 3.22, "Si–Si": 3.22}, "lowest_mixture_of_other_formulas": [{"formula": "W3Al2Si4", "space_group": "C2", "share_of_atoms": 0.75, "formation_energy_eV_per_atom": -0.273, "structure_is_by_analogy": true}, {"formula": "W3Al8", "space_group": "C2/m", "share_of_atoms": 0.218, "formation_energy_eV_per_atom": -0.2, "structure_is_by_analogy": true}, {"formula": "W3Al", "space_group": "Pm-3n", "share_of_atoms": 0.032, "formation_energy_eV_per_atom": -0.082, "structure_is_by_analogy": true}], "energy_above_that_mixture_meV_per_atom": 21}, "structure": {"cell": {"a": 4.732, "b": 8.735, "c": 8.228}, "sites": [["W", "8a", 0, 0, 0], ["Al", "8a", 0, 0, 0.3406], ["Si", "8a", 0, 0, 0.6624]], "relaxed_in": "r²SCAN", "before_relaxation": {"source": "a calculated one from the Alexandria database", "space_group": "Fdd2", "cell": {"a": 4.763, "b": 8.779, "c": 8.28}, "sites": [["W", "8a", 0, 0, 0], ["Al", "8a", 0, 0, 0.3407], ["Si", "8a", 0, 0, 0.6626]]}}, "notes_on_the_results": {"notes": ["Another structure of this formula, one built by analogy with a form of MoAlGe, in space group P3_212, lies 21 meV per atom below the crystal. That structure has a formation energy of −0.251 eV per atom and 14.2 Å³ per atom, and is listed with 9 atoms in its primitive cell. On its own mesh of k-points, that structure's gap is zero in r²SCAN.", "The relaxed crystal is itself among the listed phases, one from Alexandria.", "No lower state came from starting with parallel or opposed spins."]}, "run_times": {"relaxation_and_ground_state": ["The learned potential PET-MAD, first guess at the structure, which DFT may not use (6 atoms): 11 s on 4 vCPUs (AMD EPYC).", "Our DFT code, r²SCAN single point, 7 runs (6 atoms): from 8 s (360 k-points, light settings) to 17 s (360 k-points, spin-polarised, light settings) on 4 vCPUs (AMD EPYC), summing to 94 s.", "Our DFT code, r²SCAN single point, 4 runs (12 atoms, 180 k-points, spin-polarised, light settings): 8 to 11 s each on 16 vCPUs (AMD EPYC), summing to 37 s.", "Our DFT code, r²SCAN relaxation (6 atoms, 432 k-points, 6 steps): 18 s on 4 vCPUs (AMD EPYC).", "Our DFT code, r²SCAN single point with band energies (6 atoms, 500 k-points, bands at 428 k-points): 9 s on 16 vCPUs (AMD EPYC).", "Our DFT code, r²SCAN single point with density of states (6 atoms, 6×6×6 k-mesh, 12×12×12 k-mesh for the density of states): 15 s on 4 vCPUs (AMD EPYC).", "Our DFT code, r²SCAN+SOC single point with density of states (6 atoms, 6×6×6 k-mesh, 12×12×12 k-mesh for the density of states): 17 s on 16 vCPUs (AMD EPYC).", "Together these used 26 vCPU-minutes."]}}